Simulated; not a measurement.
{"formula": "RuPt", "space_group": "Pmmn", "property": "Mössbauer parameters", "of": {"nucleus": "99Ru"}, "method": {"name": "r²SCAN", "program": "dft", "known_error": "In our tests its isomer shifts missed 11 measured ones by 0.06 mm/s on average, of a range of 1.9."}, "notes": ["The parameters are for atoms at rest. Velocities are for the γ ray of 89.4 keV. The coupling is eQVzz, for the excited level's tabulated quadrupole moment Q of +231 mb (Stone, IAEA, INDC(NDS)-0833, 2021).", "The isomer shift is against Ru metal, from the density at the nucleus by a straight line that is fitted to the measured shifts of 11 sites. Four of those are complex ions, which we calculated in salts of our own choice. We haven't compared this nucleus's calculated couplings with measured ones.", "Spin–orbit coupling is left out, which can move the gradients at and beside Pt. In our tests it moved some heavy elements' by next to nothing, and Bi's in Bi₂Se₃ by over half."], "caution": "The crystal's structure or ground state is in some doubt; see the notes after the results.", "structure": {"origin_choice": 2, "cell": {"a": 2.722, "b": 3.83, "c": 5.517}, "sites": [["Ru", "2a", 0.25, 0.25, 0.1114], ["Pt", "2a", 0.25, 0.25, 0.6312]], "relaxed_in": "r²SCAN", "starting_structure": "a calculated one from the Alexandria database"}, "values": {"sites": {"Ru": {"isomer_shift_mm_per_s": -0.16, "quadrupole_coupling_mm_per_s": 0.03, "Vzz_1e21_V_per_m2": 0.41, "asymmetry": 0.51, "Vzz_axis": "along c (towards a neighbouring Pt)"}}}, "ground_state": {"method": "r²SCAN", "program": "dft", "energy_above_hull_meV_per_atom": 34, "magnetic_order": "none"}, "notes_on_the_results": {"notes": ["By Löwdin's projections, Ru's d orbitals hold 7.18 electrons, and dxy + dx²−y² − (dxz + dyz)/2 − dz² is −0.01, with z along the axis of Vzz. These counts move charge from anions to cations, so they compare only between sites with like neighbours, and to about 0.03 electron. A positive imbalance makes Vzz more positive, but uneven p orbitals, which aren't counted, often outweigh it.", "The remaining notes are on the crystal's structure and ground state.", "The crystal lies 34 meV per atom above another structure of this formula, one from Alexandria in space group P4/nmm."]}, "run_times": {"this_property": ["r²SCAN single point with electric field gradients, 2 runs (4 atoms): 18 s (6,776 k-points) and 67 s (17,052 k-points) on 16 vCPUs (Intel Xeon).", "r²SCAN single point (4 atoms, 3,456 k-points): 21 s on 4 vCPUs (AMD EPYC).", "Together these used 24 vCPU-minutes."]}}